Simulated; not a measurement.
{"molecule": "BH2(NEt2)", "what": "The cross section and rate for the ionisation of (diethylamino)borane by electrons, with its polarisability, in the gas", "formula": "C4H12BN", "ligands": {"NEt2": "diethylamido"}, "about": "Each species is calculated as one molecule in vacuum, in its lowest form found. Molecules are chosen to fill series, and some have never been made.", "series": ["The ions of MH2(NEt2), in the gas", "The ions of B(NEt2)X2, in the gas", "The ions of BH2X, in the gas"], "method": {"structure": "The lowest form found of the neutral, a singlet, from starts that the learned potential OrbMol-v2 proposed. It was relaxed in ωB97X-D3(BJ), in PySCF.", "cross_section": "The binary-encounter-Bethe (BEB) model of Kim and Rudd (Phys. Rev. A 50, 3954), a formula with no fitted constant, on the binding and kinetic energies of Hartree–Fock orbitals from PySCF 2.15.1. Those are in def2-TZVP. The level with the largest share (100%) of the orbital that ωB97X-D3(BJ)'s ion lacks is moved to ωB97M-V's vertical ionisation energy, as is any that lies above that, and the others keep Hartree–Fock's energies, which are often too deep. The rates depend strongly on those levels, so they're rougher than the peak. It's the total over all the ions that a collision gives, but leaves out excitation followed by autoionisation. Orbitals of like energies are listed together.", "on_G₀W₀'s_levels": "The same sum, on ωB97X-D3(BJ)'s orbitals in that basis, with their binding energies from PySCF's G₀W₀ (density-fitted, by analytic continuation), and with no level moved. Each estimates a band of the photoelectron spectrum, without spin–orbit coupling, though beyond about 20 eV a real band often breaks up into satellites. Levels that DFT puts deeper than 40 eV only keep DFT's energies, and are marked so. A level's make-up is Löwdin's, in the free atoms' orbitals.", "dipole_and_polarisability": "ωB97M-V without its VV10 term, in PySCF, with all electrons in x2c-TZVPPall and diffuse functions. The polarisability is the electronic part alone, from the dipole in small static fields."}, "checks_against_measurements": ["On 13 measured peak cross sections of main-group molecules (etchants, CO2 and halides of Si, Ga, Ge and Sn), BEB on Hartree–Fock's levels is off by a mean of 1.54 Å² (20.6%), and it misses the limits that were set beforehand (20% in values, 50% in their differences, and 85% of those with the right sign). Its mean signed error is -9.8%, and its largest is 3.71 Å². Its differences between related molecules are 38% off, and 10 of the 11 that are clearly not zero have the right sign. On those 13, BEB on G₀W₀'s levels is off by 22.7%, and misses the limits too. On 7 more (alcohols, oxides of nitrogen and C2H2), which are too few to judge, the two are off by 12.5% and 20.6%, or 16.1% and 19.5% with a rough value for SiMe4.", "The rates, and the cross sections away from the peak, aren't checked.", "On 240 measured photoelectron bands up to 20 eV, of 50 small closed-shell molecules with no metal (matched in order), G₀W₀ is off by a mean of 0.24 eV (1.6%) and at most 1.0 eV, which passes the limit of 3% that was set beforehand. On 58 measured first bands of closed shells, many with heavy atoms, G₀W₀ is off by a mean of 0.15 eV (1.3%) and at most 0.5 eV, which passes the limit of 3% that was set beforehand. Radicals' aren't checked.", "On 16 measured polarisabilities (of hydrides, halides, three metallocenes and OsO4), ωB97M-V is off by a mean of 0.31 Å³ (3.6%), which passes the limit of 6% that was set beforehand, as do its trends. It had no case like this one, so this counts as unchecked."], "vertical_ionisation_energy_eV": {"ωB97M-V": 9.34, "PBE0-D3(BJ)": 9.18, "r²SCAN-D4": 9.09, "B2GP-PLYP-D3(BJ)": 9.34, "CCSD(T)": 9.45}, "Hartree–Fock_orbitals_[binding_eV,kinetic_eV,electrons]": [[10.3, 40.7, 2, "moved to the ionisation energy"], [12.2, 24.2, 2], [13.0, 32.4, 2], [13.3, 31.6, 2], [14.1, 34.4, 2], [14.2, 28.6, 4], [15.3, 26.7, 2], [15.5, 31.9, 2], [16.0, 28.4, 2], [16.6, 25.4, 2], [17.7, 28.6, 2], [19.1, 30.8, 2], [22.2, 37.5, 2], [23.5, 35.1, 2], [26.6, 38.8, 2], [28.0, 36.4, 2], [33.1, 47.0, 2], [206.0, 296.6, 2], [305.8, 435.9, 8], [423.2, 601.8, 2]], "BEB_cross_section_Å²": {"10 eV": 0.0874, "12 eV": 0.364, "15 eV": 1.4, "20 eV": 4.62, "30 eV": 9.69, "50 eV": 14.0, "70 eV": 15.0, "100 eV": 14.7, "200 eV": 11.7, "500 eV": 6.83, "1000 eV": 4.14}, "its_peak": {"eV": 76, "Å²": 15.0}, "BEB_rate_coefficient_for_Maxwellian_electrons_m³_per_s": {"kT = 2 eV": {"value": 2.5e-16, "with_the_methods'_highest_and_lowest_ionisation_energies": [2.4e-16, 2.8e-16]}, "kT = 3 eV": {"value": 2.3e-15, "with_the_methods'_highest_and_lowest_ionisation_energies": [2.2e-15, 2.4e-15]}, "kT = 5 eV": {"value": 1.6e-14, "with_the_methods'_highest_and_lowest_ionisation_energies": [1.6e-14, 1.7e-14]}, "kT = 10 eV": {"value": 9.5e-14, "with_the_methods'_highest_and_lowest_ionisation_energies": [9.4e-14, 9.6e-14]}}, "on_G₀W₀'s_levels": {"G₀W₀_levels_[binding_eV,kinetic_eV,electrons,make-up]": [[9.6, 41.3, 2, "57% N 2p"], [11.6, 24.2, 2, "48% H 1s, 37% B 2p"], [12.3, 33.4, 2, "43% C 2p, 41% H 1s"], [12.6, 32.2, 2, "48% C 2p, 43% H 1s"], [13.4, 32.2, 4, "54% C 2p, 29% H 1s"], [13.5, 28.9, 2, "50% C 2p, 41% H 1s"], [14.5, 27.4, 2, "42% C 2p, 37% H 1s"], [14.6, 32.4, 2, "59% C 2p, 20% H 1s"], [15.0, 29.2, 2, "63% C 2p, 22% H 1s"], [15.6, 26.6, 2, "45% C 2p, 35% H 1s"], [16.4, 29.3, 2, "52% C 2p, 21% N 2p"], [17.6, 31.2, 2, "39% C 2p, 25% H 1s"], [19.9, 38.4, 2, "27% H 1s, 24% C 2s"], [21.1, 36.1, 2, "35% C 2s, 31% H 1s"], [23.4, 39.9, 2, "43% C 2s, 26% H 1s"], [24.6, 37.5, 2, "58% C 2s, 25% H 1s"], [28.3, 47.5, 2, "42% N 2s, 25% C 2s"], [185.5, 296.1, 2, "99% B 1s", "DFT's"], [279.9, 435.5, 8, "99% C 1s", "DFT's"], [392.3, 601.3, 2, "100% N 1s", "DFT's"]], "BEB_cross_section_Å²": {"10 eV": 0.0429, "12 eV": 0.334, "15 eV": 1.76, "20 eV": 5.51, "30 eV": 11.1, "50 eV": 15.6, "70 eV": 16.5, "100 eV": 16.0, "200 eV": 12.6, "500 eV": 7.36, "1000 eV": 4.45}, "its_peak": {"eV": 74, "Å²": 16.5}, "BEB_rate_coefficient_for_Maxwellian_electrons_m³_per_s": {"kT = 2 eV": 2.8e-16, "kT = 3 eV": 2.6e-15, "kT = 5 eV": 1.9e-14, "kT = 10 eV": 1.1e-13}, "agreement": "Its first level, at 9.64 eV, is 3% above ωB97M-V's vertical ionisation energy. Its peak is 10% above that on Hartree–Fock's levels, and its rate at kT = 3 eV is 16% above theirs."}, "in_ωB97M-V": {"dipole_moment_D": 2.04, "mean_polarisability_Å³": 11.3}, "atoms_in_ωB97X-D3(BJ)_Å": "B 0.000 0.000 0.000; H 1.125 0.179 0.384; H -0.297 0.120 -1.158; C -2.658 -2.132 0.417; C -2.361 -0.637 0.519; N -0.979 -0.356 0.916; C -0.706 -0.478 2.349; C -1.150 0.747 3.146; H -2.012 -2.600 -0.343; H -2.486 -2.649 1.374; H -3.708 -2.298 0.130; H -2.534 -0.156 -0.454; H -3.050 -0.161 1.237; H -1.202 -1.384 2.739; H 0.376 -0.631 2.473; H -2.230 0.935 3.039; H -0.613 1.644 2.800; H -0.939 0.608 4.218", "run_times": ["ωB97X-D3(BJ) relaxations of a neutral species, with its vibrations, and its single points in four functionals and with spin–orbit coupling, and its ions at that structure, its Hartree–Fock orbitals and its dipole in small fields, in PySCF (18 atoms): 409 s on 8 vCPUs (AMD EPYC).", "ωB97X-D3(BJ) single points of a neutral and its cation, with the neutral's Hartree–Fock orbitals and G0W0 levels, in PySCF (18 atoms): 62 s on 4 vCPUs (AMD EPYC)."]}